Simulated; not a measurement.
{"formula": "Ti2NiPdCu2In2", "space_group": "P-4m2", "property": "electric field gradients and quadrupole couplings", "method": {"name": "r²SCAN", "program": "our DFT code", "known_error": "In our tests on 74 crystals, 83 quadrupole couplings of various elements lay typically 10% from the measured ones, and within 25% four times in five, though small ones can be far off."}, "notes": ["The gradients are for atoms at rest. Vzz is the tensor's principal value of largest size. A coupling is the size of eQVzz/h, for the isotope's tabulated quadrupole moment Q (Stone, IAEA, INDC(NDS)-0833, 2021). A site's number counts its element's sites in the structure's order.", "Spin–orbit coupling is left out, which can move the gradients at and beside In. In our tests it moved some heavy elements' by next to nothing, and Bi's in Bi₂Se₃ by over half.", "The gradient at Pd is what is left of large parts that cancel. In our repeats of gradients over 0.3 × 10²¹ V/m² that passed our other checks, our DFT code's and VASP's sizes differed by over a quarter at 3 of 36 sites of Pd and 12 of 55 of Pt.", "The gradient at Ni is less sure than the known error says. In our repeats of gradients over 0.3 × 10²¹ V/m² that passed our other checks, our DFT code's and VASP's sizes differed by over a quarter at 17 of 48 sites of Ni and 12 of 44 of Ir, against 4% of all others."], "caution": "Some of these results are doubtful; see the notes after them.", "structure": {"cell": {"a": 4.368, "c": 6.306}, "sites": [["Ti", "2g", 0, 0.5, 0.2386], ["Ni", "1a", 0, 0, 0], ["Pd", "1c", 0.5, 0.5, 0.5], ["Cu", "1b", 0.5, 0.5, 0], ["Cu", "1d", 0, 0, 0.5], ["In", "2g", 0, 0.5, 0.758]], "relaxed_in": "r²SCAN", "starting_structure": "a calculated one from the Open Quantum Materials Database"}, "values": {"sites": {"Ti": {"Vzz_1e21_V_per_m2": 0.26, "asymmetry": 0.87, "isotope": "49Ti", "quadrupole_coupling_size_MHz": 1.57, "highest_NQR_line_MHz": 0.308}, "Ni": {"Vzz_1e21_V_per_m2": 0.13, "asymmetry": 0.0, "isotope": "61Ni", "quadrupole_coupling_size_MHz": 0.516, "highest_NQR_line_MHz": 0.258}, "Pd": {"Vzz_1e21_V_per_m2": -0.26, "asymmetry": 0.0, "isotope": "105Pd", "quadrupole_coupling_size_MHz": 4.08, "highest_NQR_line_MHz": 1.22}, "Cu1": {"Vzz_1e21_V_per_m2": 0.43, "asymmetry": 0.0, "Vzz_axis": "along c", "isotope": "63Cu", "quadrupole_coupling_size_MHz": 2.3, "highest_NQR_line_MHz": 1.15}, "Cu2": {"Vzz_1e21_V_per_m2": 0.11, "asymmetry": 0.0, "Vzz_axis": "along c", "isotope": "63Cu", "quadrupole_coupling_size_MHz": 0.565, "highest_NQR_line_MHz": 0.283}, "In": {"Vzz_1e21_V_per_m2": 1.02, "asymmetry": 0.2, "isotope": "115In", "quadrupole_coupling_size_MHz": 19.0, "highest_NQR_line_MHz": 3.16}}}, "ground_state": {"method": "r²SCAN", "program": "our DFT code", "energy_above_hull_meV_per_atom": 26, "magnetic_order": "none"}, "notes_on_the_results": {"notes": ["At Cu2, a coarser mesh of k-points changes the gradient by 14%.", "By Löwdin's projections, Cu1's d orbitals hold 9.71 electrons, and dxy + dx²−y² − (dxz + dyz)/2 − dz² is 0.00, with z along the axis of Vzz; Cu2's d orbitals hold 9.73 electrons, and dxy + dx²−y² − (dxz + dyz)/2 − dz² is 0.00, with z along the axis of Vzz. These counts move charge from anions to cations, so they compare only between sites with like neighbours, and to about 0.03 electron. A positive imbalance makes Vzz more positive, but uneven p orbitals, which aren't counted, often outweigh it.", "At Ti, Ni, Pd and In, a coarser mesh of k-points may change the gradient by up to a quarter, or by 0.04 × 10²¹ V/m² where it is small.", "Where the asymmetry is near 1, Vzz's sign and axis say little."]}, "run_times": {"this_property": ["Our DFT code, r²SCAN single point with electric field gradients (8 atoms, 3,042 k-points): 38 s on 16 vCPUs (AMD EPYC).", "Our DFT code, r²SCAN single point with electric field gradients (8 atoms, 1,536 k-points): 69 s on 4 vCPUs (AMD EPYC).", "Our DFT code, r²SCAN single point (8 atoms, 720 k-points): 43 s on 4 vCPUs (AMD EPYC).", "Together these used 18 vCPU-minutes."]}}